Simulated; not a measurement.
{"material": "amorphous Be₀.₆Y₀.₄O₁.₂ on GaN", "family": "amorphous insulators on GaN and silicon carbide", "design": {"channel": "GaN", "host": "Be", "guest": "Y", "share": 0.4, "nitrogen": 0}, "what": "one cell of amorphous Be₀.₆Y₀.₄O₁.₂", "formula": "Be33Y22O66", "method": "Quenched from the melt with the learned potential PET-MAD, which also gave the vibrations, and relaxed with its cell in r²SCAN (our DFT code). The gap with vibrations is from one snapshot, so its difference from the gap at rest is noisy. A gap is at Γ. It passes over one filled level for every 20 anions, and up to as many empty ones that are spread over fewer than ten atoms. The optical permittivity is from r²SCAN in VASP.", "check_against_measurements": {"summary": "Barriers for holes were compared with 18 photoemission values from three groups, mostly of simple oxides on GaN. A change of insulator within one group's values was 0.63 eV off, against 1.03 eV for predicting no change, but among the metal oxides alone it was hardly better than predicting no change. Barriers for electrons failed the same check (1.6 eV off, no better than no change), and oxynitrides, the interface's own dipole and the other properties are unchecked.", "properties": {"barrier for holes": {"bar": "missed, with an error in a change of 0.63 eV, where 0.5 was allowed and predicting no change gives 1.03", "least_change_taken_as_resolved": "0.65 eV"}}, "failed": {"barrier for electrons": "an error in a change of 1.63 eV, against a bar of 0.50 and 1.60 for predicting no change"}}, "known_limit": "Against 12 measured cases on GaN and SiC, ten of this method's conduction edges were within about 0.8 eV, as often high as low. MgO's was about 3 eV too low, and that of an oxide of Al and Ti 1.5 eV too high. So a change in the barrier for electrons between insulators was no better than predicting none.", "caveats": ["By our own rule, a cell is partly crystallised if its cations' strongest Bragg peak is over half a perfect crystal's. Glassy ones have 0.15 to 0.4 of it, and some lie between.", "The hybrid's gaps of these glasses can miss those of real films by about 2 eV either way. Silica's is 9.9 eV against a measured 8.9 (Afanas'ev and Stesmans, 2000), and MgO's barriers on GaN are 2.3 eV for holes and 0.1 for electrons, against a measured 1.2 and 2.8 (Supardan and colleagues, 2019)."], "quench_ps": 13.8, "partly_crystallised": false, "density_g_cm3": 3.951, "optical_permittivity_zz": 3.282, "gap_ev": {"r2scan": 4.575, "hse06": 5.635, "dielectric_dependent_pbe0": 6.881, "dielectric_dependent_pbe0_with_vibrations": 6.66}, "cations": {"Be": {"anions_around": 3.455, "median_bond_angstrom": 1.591}, "Y": {"anions_around": 6.545, "median_bond_angstrom": 2.312}}, "largest_force_left_ev_angstrom": 0.051, "structure_from_learned_potential": {"lattice_angstrom": [[11.248, 0.0, 0.0], [0.0, 11.248, 0.0], [0.0, 0.0, 11.248]], "sites_fractional": [["Be", 0.4098, 0.2677, 0.8641], ["Be", 0.8863, 0.3134, 0.2353], ["O", 0.4983, 0.6428, 0.577], ["Be", 0.395, 0.8758, 0.8405], ["O", 0.5247, 0.1033, 0.0068], ["O", 0.0745, 0.8733, 0.4591], ["O", 0.9841, 0.7129, 0.6024], ["Y", 0.6787, 0.8152, 0.9318], ["Y", 0.8173, 0.3263, 0.4814], ["O", 0.528, 0.8882, 0.8275], ["Be", 0.3312, 0.3764, 0.3517], ["O", 0.2865, 0.2388, 0.8208], ["Be", 0.2723, 0.0892, 0.8145], ["O", 0.9812, 0.3384, 0.143], ["O", 0.6606, 0.5246, 0.714], ["O", 0.8824, 0.1877, 0.2979], ["Be", 0.9997, 0.1505, 0.3682], ["Y", 0.7454, 0.6821, 0.3396], ["O", 0.8268, 0.3534, 0.943], ["Y", 0.6172, 0.4117, 0.2513], ["O", 0.9797, 0.6473, 0.9886], ["O", 0.2173, 0.9966, 0.1112], ["O", 0.4802, 0.8745, 0.531], ["O", 0.701, 0.1822, 0.8636], ["Y", 0.4723, 0.0051, 0.3556], ["Y", 0.7937, 0.6597, 0.648], ["O", 0.1315, 0.8625, 0.9336], ["O", 0.3408, 0.9809, 0.9182], ["Be", 0.956, 0.288, 0.0205], ["O", 0.1311, 0.537, 0.6066], ["O", 0.1073, 0.0734, 0.3259], ["Be", 0.2525, 0.9007, 0.6874], ["Be", 0.5565, 0.7619, 0.5431], ["Y", 0.7772, 0.949, 0.4695], ["O", 0.9872, 0.2007, 0.495], ["Be", 0.7957, 0.2185, 0.9502], ["O", 0.7141, 0.0436, 0.6478], ["O", 0.2402, 0.1925, 0.5592], ["Be", 0.9005, 0.5109, 0.3643], ["Be", 0.0449, 0.6192, 0.6937], ["O", 0.4275, 0.1375, 0.2216], ["O", 0.2866, 0.9708, 0.4486], ["O", 0.7846, 0.8317, 0.7689], ["Be", 0.7002, 0.5984, 0.0605], ["O", 0.0652, 0.3153, 0.9268], ["Be", 0.1526, 0.9694, 0.4054], ["O", 0.1312, 0.0953, 0.8377], ["Be", 0.5739, 0.1537, 0.8898], ["O", 0.1339, 0.7928, 0.2116], ["O", 0.8123, 0.4197, 0.2844], ["O", 0.4133, 0.4292, 0.2546], ["O", 0.0106, 0.4324, 0.3947], ["Y", 0.4052, 0.6067, 0.3752], ["Be", 0.8239, 0.9571, 0.7108], ["O", 0.9418, 0.6312, 0.2984], ["Be", 0.5377, 0.5394, 0.6601], ["O", 0.6628, 0.0503, 0.3448], ["O", 0.4946, 0.1865, 0.7803], ["O", 0.4538, 0.1202, 0.5219], ["Be", 0.4285, 0.7959, 0.1754], ["Be", 0.7733, 0.1532, 0.7328], ["Be", 0.5323, 0.1572, 0.1329], ["Be", 0.1032, 0.6172, 0.9323], ["O", 0.1847, 0.5244, 0.9956], ["Y", 0.092, 0.6834, 0.432], ["Be", 0.155, 0.8008, 0.8115], ["O", 0.5998, 0.5046, 0.0683], ["O", 0.4923, 0.8804, 0.0895], ["Y", 0.5268, 0.0109, 0.6715], ["O", 0.3583, 0.68, 0.1417], ["O", 0.4676, 0.3589, 0.9436], ["O", 0.3141, 0.0217, 0.6878], ["O", 0.1335, 0.6611, 0.8014], ["O", 0.99, 0.9569, 0.1364], ["O", 0.2154, 0.5961, 0.2959], ["O", 0.2836, 0.7232, 0.5], ["O", 0.8053, 0.9179, 0.0182], ["O", 0.6922, 0.7767, 0.5127], ["O", 0.8892, 0.0727, 0.7784], ["Y", 0.1351, 0.352, 0.5185], ["Be", 0.2341, 0.7004, 0.2047], ["O", 0.3094, 0.7998, 0.7656], ["Y", 0.3013, 0.6172, 0.6676], ["Y", 0.8103, 0.0356, 0.1776], ["Y", 0.9338, 0.3746, 0.7795], ["O", 0.8915, 0.158, 0.0242], ["O", 0.9152, 0.9428, 0.6001], ["Y", 0.4026, 0.2893, 0.6174], ["Y", 0.3811, 0.4857, 0.0694], ["O", 0.649, 0.2123, 0.1818], ["O", 0.7419, 0.6944, 0.1413], ["O", 0.8188, 0.5383, 0.4826], ["O", 0.7455, 0.6143, 0.9276], ["O", 0.2379, 0.3362, 0.0909], ["Y", 0.0488, 0.0908, 0.6507], ["O", 0.8234, 0.8695, 0.2997], ["Y", 0.6441, 0.4284, 0.8839], ["Y", 0.2388, 0.1689, 0.1969], ["Be", 0.1622, 0.3882, 0.9909], ["Be", 0.883, 0.6133, 0.9007], ["O", 0.8063, 0.2797, 0.6717], ["O", 0.9238, 0.5663, 0.7723], ["Y", 0.9337, 0.7656, 0.1454], ["O", 0.0801, 0.2838, 0.704], ["Be", 0.3527, 0.8382, 0.459], ["O", 0.4174, 0.815, 0.3178], ["Be", 0.1432, 0.239, 0.8262], ["Be", 0.6558, 0.1847, 0.3205], ["Be", 0.3154, 0.0777, 0.546], ["Be", 0.2272, 0.9413, 0.9888], ["O", 0.2115, 0.3161, 0.3279], ["O", 0.3434, 0.4249, 0.48], ["O", 0.1183, 0.886, 0.693], ["O", 0.43, 0.4676, 0.7087], ["O", 0.644, 0.2868, 0.4077], ["Be", 0.4548, 0.9837, 0.0096], ["Y", 0.9781, 0.9968, 0.9374], ["O", 0.5873, 0.5826, 0.3327], ["Be", 0.0212, 0.8497, 0.5914], ["Be", 0.1172, 0.9267, 0.1741], ["Y", 0.1102, 0.4501, 0.2239]]}, "structure_after_r2scan": {"lattice_angstrom": [[11.351, 0.182, 0.34], [0.182, 10.883, -0.096], [0.34, -0.096, 11.273]], "sites_fractional": [["Be", 0.4032, 0.3205, 0.8107], ["Be", 0.909, 0.317, 0.2665], ["O", 0.4854, 0.6305, 0.5867], ["Be", 0.393, 0.8601, 0.8344], ["O", 0.5022, 0.1216, 0.0054], ["O", 0.0769, 0.8891, 0.4739], ["O", 0.9817, 0.7125, 0.5979], ["Y", 0.6706, 0.8235, 0.9364], ["Y", 0.8082, 0.3209, 0.4879], ["O", 0.5246, 0.8639, 0.809], ["Be", 0.3283, 0.3982, 0.3378], ["O", 0.2745, 0.2645, 0.8491], ["Be", 0.2726, 0.098, 0.8239], ["O", 0.9819, 0.326, 0.1495], ["O", 0.6449, 0.5436, 0.7271], ["O", 0.8801, 0.1788, 0.3193], ["Be", 0.0006, 0.1384, 0.3729], ["Y", 0.7551, 0.6664, 0.3536], ["O", 0.8318, 0.3588, 0.95], ["Y", 0.6247, 0.4155, 0.2418], ["O", 0.9916, 0.6283, 0.9911], ["O", 0.2178, 0.9949, 0.1093], ["O", 0.4674, 0.8575, 0.5275], ["O", 0.681, 0.2102, 0.8744], ["Y", 0.4776, 0.9777, 0.3538], ["Y", 0.7913, 0.6673, 0.6613], ["O", 0.1301, 0.853, 0.9387], ["O", 0.3395, 0.9789, 0.9106], ["Be", 0.9509, 0.2915, 0.0241], ["O", 0.1202, 0.5244, 0.5957], ["O", 0.1114, 0.0617, 0.3138], ["Be", 0.242, 0.9084, 0.7031], ["Be", 0.5492, 0.7495, 0.5556], ["Y", 0.7786, 0.9506, 0.4763], ["O", 0.9981, 0.1831, 0.5025], ["Be", 0.787, 0.2228, 0.9537], ["O", 0.71, 0.0593, 0.6585], ["O", 0.279, 0.2152, 0.5418], ["Be", 0.9089, 0.4969, 0.3721], ["Be", 0.0392, 0.615, 0.6855], ["O", 0.4317, 0.1243, 0.234], ["O", 0.287, 0.9734, 0.4547], ["O", 0.783, 0.8447, 0.7774], ["Be", 0.7098, 0.5989, 0.0646], ["O", 0.0625, 0.3184, 0.9289], ["Be", 0.1592, 0.9727, 0.4088], ["O", 0.1317, 0.094, 0.8459], ["Be", 0.5381, 0.2098, 0.896], ["O", 0.1317, 0.8026, 0.2303], ["O", 0.8057, 0.4203, 0.2989], ["O", 0.4244, 0.4357, 0.2434], ["O", 0.9963, 0.385, 0.3756], ["Y", 0.4118, 0.6198, 0.3702], ["Be", 0.8163, 0.9708, 0.7186], ["O", 0.9622, 0.6111, 0.301], ["Be", 0.5264, 0.5358, 0.6752], ["O", 0.6622, 0.043, 0.3482], ["O", 0.484, 0.2007, 0.7594], ["O", 0.4694, 0.0982, 0.5183], ["Be", 0.4294, 0.7955, 0.1425], ["Be", 0.7591, 0.1707, 0.744], ["Be", 0.5279, 0.1538, 0.1362], ["Be", 0.114, 0.5991, 0.9209], ["O", 0.2105, 0.51, 0.9619], ["Y", 0.0966, 0.6976, 0.4181], ["Be", 0.1539, 0.7905, 0.8137], ["O", 0.6038, 0.511, 0.0658], ["O", 0.5018, 0.8823, 0.0605], ["Y", 0.5236, 0.0167, 0.6815], ["O", 0.345, 0.6955, 0.1004], ["O", 0.481, 0.3578, 0.9233], ["O", 0.3046, 0.0304, 0.6877], ["O", 0.1292, 0.651, 0.7897], ["O", 0.989, 0.9623, 0.1374], ["O", 0.2266, 0.595, 0.2781], ["O", 0.2748, 0.7228, 0.5006], ["O", 0.8076, 0.9038, 0.0322], ["O", 0.6857, 0.7766, 0.5273], ["O", 0.8799, 0.0895, 0.7883], ["Y", 0.1376, 0.3403, 0.5094], ["Be", 0.2366, 0.7101, 0.1939], ["O", 0.3011, 0.7955, 0.7619], ["Y", 0.2893, 0.5955, 0.6549], ["Y", 0.8094, 0.0405, 0.1846], ["Y", 0.9408, 0.3717, 0.7816], ["O", 0.8772, 0.1569, 0.028], ["O", 0.9072, 0.945, 0.6087], ["Y", 0.4504, 0.297, 0.5538], ["Y", 0.3835, 0.4888, 0.059], ["O", 0.6417, 0.2065, 0.1883], ["O", 0.7615, 0.6684, 0.1611], ["O", 0.8305, 0.5307, 0.4966], ["O", 0.7544, 0.6278, 0.9338], ["O", 0.2467, 0.3345, 0.0866], ["Y", 0.0434, 0.082, 0.6599], ["O", 0.834, 0.8571, 0.3126], ["Y", 0.659, 0.4324, 0.8818], ["Y", 0.2527, 0.1691, 0.1931], ["Be", 0.1967, 0.361, 0.9605], ["Be", 0.8916, 0.614, 0.907], ["O", 0.7955, 0.2994, 0.683], ["O", 0.9222, 0.5683, 0.7731], ["Y", 0.9386, 0.7627, 0.1484], ["O", 0.0877, 0.274, 0.701], ["Be", 0.3364, 0.8451, 0.4988], ["O", 0.4319, 0.8013, 0.2802], ["Be", 0.1381, 0.2393, 0.8271], ["Be", 0.6356, 0.1805, 0.3285], ["Be", 0.3274, 0.0835, 0.5495], ["Be", 0.2236, 0.9356, 0.9876], ["O", 0.2181, 0.3268, 0.3191], ["O", 0.3437, 0.4468, 0.4673], ["O", 0.1089, 0.8848, 0.7043], ["O", 0.4237, 0.4403, 0.7095], ["O", 0.6222, 0.288, 0.4207], ["Be", 0.4471, 0.9941, 0.9977], ["Y", 0.9736, 0.9923, 0.9405], ["O", 0.594, 0.5781, 0.3507], ["Be", 0.0164, 0.8496, 0.6], ["Be", 0.1114, 0.9483, 0.1934], ["Y", 0.1086, 0.4498, 0.2069]]}, "run_times": ["r²SCAN and HSE06 on the channel's crystal in our DFT code (4 atoms): 11 s on 16 vCPUs (Intel Xeon).", "melt, quench and vibrations of the glass with PET-MAD, 6 runs (121 atoms): 1,148 to 1,803 s each on 4 vCPUs (AMD EPYC, Intel Xeon).", "r²SCAN relaxation of the glass in our DFT code, 6 runs (121 atoms): 194 to 363 s each on 16 vCPUs (Intel Xeon).", "levels of the glass in our DFT code, once with HSE06 and twice with dielectric-dependent PBE0, 6 runs (121 atoms): 228 to 395 s each on 16 vCPUs (Intel Xeon).", "melt and quench of the insulator on the channel with PET-MAD, 10 runs (309 atoms): 752 to 1,524 s each on 16 vCPUs (AMD EPYC, Intel Xeon).", "r²SCAN relaxation of the stack in our DFT code, 10 runs (399 atoms): 554 to 1,122 s each on 16 vCPUs (Intel Xeon)."]}